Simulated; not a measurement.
{"material": "amorphous Ni₄₄Au₃₁B₁₈P₇", "nominal_atomic_percent": {"Au": 31.0, "B": 18.0, "Ni": 44.0, "P": 7.0}, "how_its_cells_were_made": "The learned potential PET-MAD-S 1.6 cooled 6 melts of about 100 atoms (starting temperature 3500 to 3900 K) at 97 to 110 K/ps, with its pressure corrected to DFT's, to 45% of their starting temperature, and then to 300 K in a few ps. VASP, in r²SCAN at one k-point, without spin, then relaxed each glass's atoms and volume at 0 K. So fast a quench leaves more disorder than a real glass has, and the composition may really crystallise or unmix.", "cell": "Number 2 of 6. One cell's values scatter about the glass's.", "atoms_in_the_cell": {"Au": 31, "B": 18, "Ni": 44, "P": 7}, "structure": {"method": "A learned potential's quench, relaxed in r²SCAN by VASP.", "cubic_cell_side_angstrom": 10.834, "positions_angstrom": {"Au": [[4.68, 0.17, 0.55], [1.35, 5.33, 9.05], [10.36, 6.81, 7.35], [1.39, 5.58, 5.61], [3.21, 2.1, 1.85], [10.32, 10.27, 6.14], [8.0, 7.71, 8.31], [4.95, 2.92, 10.7], [1.52, 9.3, 4.19], [5.31, 9.55, 3.79], [3.53, 7.48, 5.31], [5.79, 1.34, 2.83], [9.64, 10.31, 8.85], [2.12, 4.06, 3.39], [10.45, 4.02, 7.35], [8.88, 2.8, 9.25], [1.53, 8.69, 7.08], [4.78, 6.99, 2.87], [5.22, 4.43, 8.47], [1.19, 1.27, 3.66], [3.55, 1.2, 8.95], [0.18, 8.11, 9.78], [7.2, 4.75, 10.38], [6.36, 1.72, 8.64], [7.49, 1.29, 0.51], [6.9, 10.03, 9.63], [7.83, 4.9, 7.61], [2.55, 4.43, 0.59], [2.07, 6.88, 2.96], [0.26, 6.07, 0.78], [5.08, 4.28, 2.25]], "B": [[2.05, 9.15, 0.11], [0.42, 4.06, 1.8], [8.87, 5.79, 4.14], [9.05, 2.44, 3.96], [6.13, 6.85, 5.02], [5.95, 8.37, 7.88], [7.53, 5.04, 1.74], [9.23, 2.57, 0.53], [5.62, 10.55, 5.8], [3.16, 9.96, 7.99], [10.01, 5.24, 5.36], [4.55, 7.64, 0.67], [3.04, 1.0, 5.12], [7.38, 8.23, 10.78], [7.9, 8.28, 1.69], [7.87, 1.23, 3.44], [6.24, 3.73, 4.18], [10.73, 7.24, 2.7]], "Ni": [[7.29, 7.97, 3.63], [10.66, 3.25, 4.77], [0.27, 1.64, 8.57], [3.71, 9.15, 9.9], [5.81, 6.55, 6.95], [0.27, 3.26, 10.79], [4.02, 8.06, 7.79], [8.34, 4.05, 5.04], [9.25, 4.37, 1.2], [5.97, 8.96, 1.19], [4.31, 2.8, 4.35], [4.45, 1.54, 6.45], [8.93, 1.72, 5.87], [10.26, 0.93, 0.09], [2.2, 2.69, 5.73], [10.26, 7.3, 4.67], [7.64, 3.18, 2.75], [6.64, 6.69, 1.15], [3.36, 8.97, 1.69], [10.65, 5.26, 3.3], [1.59, 10.34, 9.34], [6.98, 5.52, 3.62], [3.66, 10.07, 5.83], [4.66, 5.73, 0.01], [4.94, 5.23, 4.95], [9.61, 0.41, 3.75], [10.18, 2.42, 2.27], [9.52, 8.85, 2.92], [3.39, 0.15, 3.41], [9.03, 9.42, 0.46], [1.72, 0.04, 1.11], [5.2, 10.19, 7.7], [8.06, 6.68, 5.71], [8.83, 6.55, 2.32], [6.52, 8.68, 6.01], [5.71, 7.64, 9.75], [2.58, 7.2, 0.13], [1.97, 0.55, 6.93], [3.39, 5.65, 7.17], [6.17, 3.39, 6.1], [7.49, 10.67, 4.92], [0.72, 8.69, 1.55], [7.64, 10.31, 2.45], [8.77, 6.92, 10.72]], "P": [[0.25, 1.85, 6.44], [3.57, 6.48, 9.16], [6.74, 1.33, 6.34], [3.98, 3.77, 6.34], [10.45, 10.58, 1.86], [1.53, 1.54, 10.35], [8.7, 8.81, 5.08]]}}, "density": {"method": "The volume that VASP's r²SCAN gave after the learned potential's quench.", "known_error": "Against 31 measured amorphous metals it was 3% high on average, and its root-mean-square error in a change was 9%.", "g_per_cm3": 11.9}, "resistivity": {"method": "Calculated by the Kubo–Greenwood formula, in r²SCAN without spin, by our plane-wave PAW DFT code, at 500 eV on a shifted 3×3×3 mesh. The formula's delta function is broadened to a half-width of 0.1 eV at 1/e of its height. The conductivity is averaged over the axes. The structure is VASP's relaxed one, with no thermal motion, so the temperature enters only by the Fermi function. Spin–orbit coupling, localisation beyond the cell, and a real sample's impurities, voids and surfaces are left out.", "known_error": "It narrowly missed our bar on 93 measured amorphous metals with under 40% of Mn, Fe and Co. It was about 10% low on average, and the root-mean-square error of the logarithm was 26% (32% among films), against 53% for one constant. By a split made afterwards, the 71 that are based on transition metals give 21% against 28%, with 83% of clearly different pairs in the right order, where our bar is 85%. All ten that measure over 300 µΩ cm came out at 0.4 to 0.7 of that. Only one of the 93 held nitrogen, and none was a boride or phosphide of an early transition metal.", "at_300_k_microohm_cm": 130.0, "at_other_broadenings_microohm_cm": {"0.05 eV": 123.0, "0.2 eV": 131.0, "0.4 eV": 138.0}, "notes_on_the_results": {"cautions": ["Among the checked alloys that were calculated at 100 to 200 µΩ cm, one constant did as well as this method (22%), so a small difference from another such alloy may not be real."]}}, "density_of_states": {"method": "Our sums over the same levels, in r²SCAN without spin, by our plane-wave PAW DFT code, each broadened by exp(−x²/s²) with s = 0.15 eV, and counting both spins.", "known_error": "It wasn't checked against measurements. A measured Sommerfeld coefficient is larger than the bare one, by the electrons' coupling to vibrations and spins.", "at_the_fermi_level_per_ev_and_atom": 0.43}, "run_times": ["r²SCAN ground state and Kubo–Greenwood sums in our DFT code (100 atoms): 222 s on 16 vCPUs (AMD EPYC)."]}